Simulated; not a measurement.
{"formula": "Li2BaGeSe3S", "space_group": "Cm", "property": "Bader charges", "method": {"name": "r²SCAN+rVV10, with Bader's analysis of the density", "program": "our DFT code", "known_error": "In our tests on over 100 crystals, our DFT code's and VASP's mean charges of an element differed by 0.01 e in the median, and by about 0.3 e at most, in perchlorates, where our DFT code's match a calculation with all the electrons."}, "notes": ["A Bader charge is not an oxidation state: in a salt it's usually smaller, and in an alloy it also counts how the atoms share the space.", "Our own script averages the atoms' charges, and gives any maximum of the density on a bond between two like atoms of a non-metal or metalloid to those atoms.", "The remaining notes are on the crystal's structure and ground state.", "The gap in r²SCAN+rVV10 is typically 20 to 30% too narrow, by our tests."], "structure": {"cell": {"a": 8.273, "b": 9.832, "c": 6.332, "beta": 130.17}, "sites": [["Li", "4b", 0, 0.2415, 0], ["Ba", "2a", 0.4876, 0, 0.4935], ["Ge", "2a", 0.9943, 0, 0.5149], ["Se", "2a", 0.6359, 0, 0.1134], ["Se", "4b", 0.1551, 0.1955, 0.5073], ["S", "2a", 0.0215, 0, 0.8876]], "relaxed_in": "r²SCAN+rVV10", "starting_structure": "a calculated one from the Open Quantum Materials Database"}, "values": {"mean_charges_e": {"Li": 0.89, "Ba": 1.47, "Ge": 1.17, "Se": -1.08, "S": -1.18}, "mean_basin_volumes_Å3": {"Li": 4.1, "Ba": 26.8, "Ge": 14.2, "Se": 37.8, "S": 34.0}}, "ground_state": {"method": "r²SCAN+rVV10", "program": "our DFT code", "energy_above_hull_meV_per_atom": 4, "magnetic_order": "none"}, "run_times": {"this_property": ["Our DFT code, r²SCAN+rVV10 single point with Bader charges (8 atoms, 192 k-points): 46 s on 4 vCPUs (Intel Xeon)."]}}